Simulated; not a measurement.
{"formula": "CsLiCeCl5", "space_group": "C2/c", "property": "altermagnetism and spin splitting", "method": {"name": "r²SCAN+U (U = 1 eV on Ce)", "program": "dft", "known_error": "Its classing of a given order agreed with a second analysis for all 137 antiferromagnets in our tests, and r²SCAN overstated the largest splitting by 40% in the one metal that we set against photoemission (Yang et al., arXiv:2405.12575)."}, "notes": ["These values belong to the calculated collinear order, which may well not be the real one, and another order would have others.", "The splittings leave out spin–orbit coupling, and are between each band and the same band of the other spin at its k-point. A mean splitting is over a mesh of 251 k-points that is skewed to keep off the planes where symmetry allows no splitting. Bands are paired in order of energy, which understates a splitting where they cross.", "The remaining notes are on the crystal's structure and ground state.", "In our tests on UO₂, CeO₂ and CeF₃, the gap in r²SCAN+U was about 1 to 3 eV too narrow (against the measured gaps in Chen and Kaltsoyannis, J. Phys. Chem. C 126, 11426, 2022; Lukens et al., Chemical Science, 2023; and Itoh et al., Journal of Luminescence, 2009).", "r²SCAN+U can choose the wrong magnetic order, or give one to a crystal that really has none."], "caution": "Some of these results are doubtful; see the notes after them.", "values": {"is_altermagnet": true, "largest_spin_moment_within_a_sphere_μB": 0.99, "wave_type": "d", "mean_splitting_in_the_top_1_eV_of_filled_states_eV": 0.0, "mean_splitting_in_the_bottom_1_eV_of_empty_states_eV": 0.002, "largest_splitting_in_those_filled_states_eV": 0.001, "is_clearly_below_other_sorts_of_order": false, "best_other_order_less_best_altermagnet_meV_per_magnetic_atom": 0.0}, "structure": {"cell": {"a": 9.242, "b": 12.48, "c": 10.384, "beta": 112.85}, "sites": [["Cs", "4e", 0, 0.3469, 0.25], ["Li", "4e", 0, 0.6917, 0.25], ["Ce", "4a", 0, 0, 0], ["Cl", "4e", 0, 0.0762, 0.25], ["Cl", "8f", 0.0994, 0.2021, 0.6085], ["Cl", "8f", 0.1953, 0.426, 0.9162]], "relaxed_in": "r²SCAN+U (U = 1 eV on Ce)", "starting_structure": "a calculated one from the Alexandria database"}, "ground_state": {"method": "r²SCAN+U", "program": "dft", "energy_above_hull_meV_per_atom": 47, "magnetic_order": "antiferromagnetic", "kind_of_order_is_decided_in_this_method": false}, "notes_on_the_results": {"notes": ["In the calculated order, spins are opposed in all of the Ce–Ce pairs at 5.19 Å. The real crystal's pattern can be another.", "It is an altermagnet, of d-wave type. No translation or inversion takes one spin's atoms to the other's, but a twofold rotation does. So the two spins' bands are split, with a sign that changes across two surfaces through Γ. Of the orders that were searched, the best that isn't an altermagnet lies within 0.5 meV per Ce of it, which is too close to rank. That compares the best order of each sort on the structure and k-points of the search's rougher runs, and so leaves out what each gains by relaxing. An order that alternates from cell to cell is no altermagnet. For each of the 5 distinct ways to double the cell, the one that is most like this order was also run, with no atom moved from this order's own relaxed structure. The lowest of those, which alternates across the (110) planes, lies within 0.5 meV per Ce of it, which is too close to rank. The energy that is given for the best other order counts the lowest of the doubled cells too.", "The remaining notes are on the crystal's structure and ground state.", "The magnetic order is undecided, since the lowest states are too close to rank with confidence.", "The gap depends on the order: in r²SCAN+U and on the same k-points, another state, with a net moment of 1.0 μB per formula unit, has a gap that is 0.06 eV narrower."]}, "run_times": {"this_property": ["r²SCAN+U single point with band energies (16 atoms, 84 k-points, bands at 125 k-points, spin-polarised): 3.0 min on 16 vCPUs (Intel Xeon).", "r²SCAN+U single point, 6 runs (spin-polarised): from 1.9 min (16 atoms, 4×4×4 k-mesh) to 3.5 min (32 atoms, 32 k-points) on 16 vCPUs (Intel Xeon), summing to 17 min.", "Together these used 5.3 vCPU-hours."]}}